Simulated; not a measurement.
{"formula": "ScTaN2", "space_group": "P6_3/mmc", "property": "effective masses", "method": {"name": "HSE06 with spin–orbit coupling and without phonons, as the bare bands' conductivity masses, averaged over each edge's carriers at 300 K", "program": "dft"}, "caution": "Some of these results are doubtful; see the notes after them.", "structure": {"cell": {"a": 3.058, "c": 10.591}, "sites": [["Sc", "2a", 0, 0, 0], ["Ta", "2c", "1/3", "2/3", 0.25], ["N", "4f", "1/3", "2/3", 0.6241]], "relaxed_in": "r²SCAN", "starting_structure": "a calculated one from the Materials Project"}, "values": {"electron_mass_mₑ": 0.35, "electron_mass_in_the_lightest_direction_mₑ": 0.22, "electron_mass_in_the_heaviest_direction_mₑ": 0.5, "electron_density_of_states_mass_mₑ": 0.98, "effective_density_of_conduction_states_at_300_K_per_cm3": 2.4e+19, "hole_mass_mₑ": 0.067, "hole_mass_in_the_lightest_direction_mₑ": 0.046, "hole_mass_in_the_heaviest_direction_mₑ": 1.1, "hole_density_of_states_mass_mₑ": 0.11, "effective_density_of_valence_states_at_300_K_per_cm3": 9.4e+17}, "ground_state": {"method": "r²SCAN", "program": "dft", "energy_above_hull_meV_per_atom": 0, "magnetic_order": "none"}, "notes_on_the_results": {"notes": ["Electrons at 300 K, from the DFT code's levels in HSE06, with spin–orbit coupling. The sums are on a k-mesh of 228,888 points, which is filled where there are carriers. HSE06's levels were found at 571 distinct points, and give a gap of 0.17 eV. The electrons lie in three valleys at M. Another minimum is 0.02 eV further from the gap, in one valley at Γ.", "Over all their valleys, the conductivity mass is 0.50 mₑ in the ab plane and 0.22 along c, with a harmonic mean of 0.35. The density-of-states mass is 0.98 mₑ, and so the complexity factor is 4.6, which is that mass over the conductivity mass's harmonic mean in all three directions, both unrounded, to the power 3/2. Among the calculated states within 0.1 eV of the edge and the valleys within 0.2 eV, the next band lies at least 0.29 eV higher at the same wavevector.", "HSE06 can misplace one valley against another by 0.1 eV. The assured values, the least that are left with any one moved that far, though none beyond 0.2 eV is moved towards the edge, are 0.19 mₑ for the density-of-states mass and 1.1 for the complexity factor. With such a move either way, of the farther valleys too, or with none, the conductivity mass is estimated at 0.15 to 0.22 mₑ in whichever direction is then lightest, and 0.30 to 0.55 in the heaviest.", "By our limits, HSE06 was made self-consistent on a thinned k-mesh here. In our tests such a mesh left light masses up to 7% off where the direct gap was under 0.8 eV.", "The least direct gap is only 0.18 eV. Light masses often go nearly as that gap, and then share HSE06's error in it. Their mean at 300 K can be well above the mass at the edge itself.", "Holes at 300 K, from the DFT code's levels in HSE06, with spin–orbit coupling. The sums are on a k-mesh of 256,000 points, which is filled where there are carriers. HSE06's levels were found at 66 distinct points, and give a gap of 0.17 eV. The holes lie in one valley at Γ.", "Over all their valleys, the conductivity mass is 0.046 mₑ in the ab plane and 1.07 along c, with a harmonic mean of 0.067. The density-of-states mass is 0.11 mₑ, and so the complexity factor is 2.1, which is that mass over the conductivity mass's harmonic mean in all three directions, both unrounded, to the power 3/2. Among the calculated states within 0.1 eV of the edge, the next band lies at least 0.76 eV lower at the same wavevector.", "The remaining notes are on the crystal's structure and ground state.", "The ground state's bands, in r²SCAN, touch or overlap only slightly, and that functional can close a real gap."], "on_the_method": {"known_error": "We have no test on so narrow a gap, and in our tests on 15 crystals without moments and with gaps over 1 eV, HSE06's electron masses were typically 10% from the measured ones, while holes' are less sure."}}, "run_times": {"this_property": ["HSE06 single point with band energies, 2 runs (8 atoms, 243 k-points): 11 s (bands at 3 k-points) and 23 s (bands at 2 k-points) on 16 vCPUs (AMD EPYC).", "HSE06 single point (8 atoms, 243 k-points): 16 s on 16 vCPUs (Intel Xeon).", "r²SCAN single point with band energies, 2 runs (8 atoms, 98 k-points, bands at 52 k-points): 4 to 5 s each on 4 vCPUs (AMD EPYC).", "HSE06+SOC single point with band energies, 42 runs (8 atoms, 98 k-points): from 42 s (bands at 2 k-points) to 2.2 min (bands at 25 k-points) on 16 vCPUs, summing to 53 min.", "Together these used 14 vCPU-hours."]}}